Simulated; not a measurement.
{"formula": "Fe3Si", "space_group": "Fm-3m", "property": "surface energy and work function", "of": {"face": "(1 1 0)", "termination": "Fe3Si, with Fe3Si at 1.99 Å beneath it as cut"}, "method": {"name": "r²SCAN on a slab", "program": "dft", "known_error": "In our r²SCAN tests on four faces of Fe and Ni, work functions were 0.25 to 1.0 eV too low, and Fe's mean surface energy matched measurement; other magnets' are untested."}, "notes": ["The slab was started in the crystal's magnetic order, and no other was tried at the face.", "The surface stress is rough: in our test on one face of a metal, it went from 0.8 to 1.9 N/m with the mesh and the thickness.", "The moments are sizes, for each element's outermost atoms, however deep those lie. Each is within a sphere whose radius is about 0.4 of its atom's shortest bond, so a change in that bond at the face changes the value by that alone.", "The cut breaks 35.8 Fe–Fe (2.43 to 2.81 Å) and 35.8 Fe–Si (2.43 to 2.81 Å) bonds per nm², for the two new faces together.", "The slab is bare and stoichiometric. A learned potential (PET-OMat) chose its cut and starting positions, from which r²SCAN relaxed it. A reconstruction may have been missed, and no other thickness was tried.", "The remaining notes are on the crystal's structure and ground state.", "A real form can lie above another if it is made at high pressure or temperature. DFT can also misrank two forms, as r²SCAN puts rutile above anatase, and hcp Co above bcc.", "r²SCAN puts the magnetic metals Cr, Fe and Co too low in energy beside many of their compounds, so one that has been made can seem unstable, most of all where that element is among its competing phases.", "r²SCAN can give a metal moments that are too large, or that the real one lacks, and can choose the wrong order."], "values": {"surface_energy_J_per_m2": 2.13, "work_function_eV": 4.73, "tensile_surface_stress_averaged_over_directions_N_per_m": 1.9, "outer_atoms_move_out_from_slab_middle_A": {"Fe": {"least": -0.08, "greatest": 0.11}, "Si": -0.01}, "moment_within_spheres_of_topmost_atoms_μB": {"Fe": 2.77}, "their_moment_within_spheres_in_the_crystal_μB": {"Fe": {"least": 2.14, "greatest": 2.65}}}, "structure": {"cell": {"a": 5.621}, "sites": [["Fe", "4a", 0, 0, 0], ["Fe", "8c", 0.25, 0.25, 0.25], ["Si", "4b", 0.5, 0.5, 0.5]], "relaxed_in": "r²SCAN", "starting_structure": "a measured one from the Crystallography Open Database", "slab": {"atoms": 24, "thickness_A": 11.9, "surface_cell": {"a": 3.97, "b": 5.62, "gamma": 90.0}}}, "ground_state": {"method": "r²SCAN", "program": "dft", "energy_above_hull_meV_per_atom": 15, "magnetic_order": "ferromagnetic"}, "notes_on_the_results": {"notes": ["The remaining notes are on the crystal's structure and ground state.", "The crystal lies 15 meV per atom above another structure of this formula, one from our own calculations in space group Pm-3n."]}, "run_times": {"this_property": ["The learned potential PET-OMat, first guess at the structure, which DFT may not use (4 atoms): 8 s on 4 vCPUs (AMD EPYC).", "The learned potential PET-OMat, screening and relaxations of candidate slabs, 3 runs (at most 96 atoms): from 29 s (1 face) to 64 s (7 faces) on 16 vCPUs (AMD EPYC), summing to 2.0 min.", "r²SCAN relaxation in a fixed cell, 5 runs (spin-polarised, cell with vacuum): from 68 s (16 atoms, 100 k-points, 4 steps) to 14 min (32 atoms, 60 k-points, 6 steps) on 16 vCPUs, summing to 30 min.", "r²SCAN single point, 6 runs (spin-polarised): from 62 s (16 atoms, 196 k-points, cell with vacuum) to 7.1 min (32 atoms, 112 k-points, cell with vacuum) on 16 vCPUs, summing to 19 min.", "r²SCAN single point, 3 runs (4 atoms, spin-polarised): from 2.1 min (3,920 k-points) to 4.8 min (4,620 k-points) on 4 vCPUs (AMD EPYC), summing to 9.6 min.", "Together these used 14 vCPU-hours.", "These runs were for 5 cuts of its faces together."]}}